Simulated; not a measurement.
{"formula": "SrCeO3", "space_group": "Pnma", "property": "band gap under pressure", "method": {"name": "r²SCAN, from cells of slightly less and more volume with the shape and atoms relaxed, at 0 K", "program": "dft", "known_error": "In our tests of r²SCAN on nine mostly stiff crystals without moments, the gap's dE/d ln V was on average 1.0 eV from the measured one and its dE/dP 7 meV per GPa, though a soft crystal's error per GPa can be many times that."}, "notes": ["The remaining notes are on the crystal's structure and ground state.", "The gap in r²SCAN is typically 20 to 30% too narrow, by our tests."], "caution": "The crystal's structure or ground state is in some doubt; see the notes after the results.", "structure": {"cell": {"a": 6.172, "b": 8.599, "c": 6.008}, "sites": [["Sr", "4c", 0.0479, 0.25, 0.4864], ["Ce", "4a", 0, 0, 0], ["O", "4c", 0.4542, 0.25, 0.6083], ["O", "8d", 0.2015, 0.5585, 0.7009]], "relaxed_in": "r²SCAN", "starting_structure": "a calculated one from the Materials Project"}, "values": {"gap_slope_with_pressure_meV_per_GPa": 14.9, "gap_slope_with_log_volume_eV": -1.83, "least_direct_gap_slope_with_log_volume_eV": -1.83, "hydrostatic_bulk_modulus_GPa": 123}, "measured": ["Measured: bulk modulus 110.1 GPa (orthorhombic perovskite (Pbnm), powder, equation of state).", "Measured: bulk modulus 110 GPa (GdFeO3-type perovskite, isothermal, from high-pressure compression)."], "ground_state": {"method": "r²SCAN", "program": "dft", "energy_above_hull_meV_per_atom": 21, "band_gap_eV": 2.58, "magnetic_order": "none"}, "notes_on_the_results": {"notes": ["With 2% less and more volume (steps of 0.02 in ln V), and the shape and atoms relaxed, the pressure changes by +2.56 and −2.35 GPa, which is a bulk modulus of 123 GPa. Each 1% of volume changes a by 0.29%, b by 0.38% and c by 0.32%.", "The r²SCAN gap changes by +36 meV when squeezed and by −37 meV when stretched, so dE/d ln V is −1.83 eV and dE/dP is 14.9 meV per GPa.", "The gap stays direct, so the least direct gap has nearly the same slope.", "The remaining notes are on the crystal's structure and ground state.", "Learned potentials relaxed some other structures of this formula and put them higher, and DFT didn't calculate them, so one may still be lower."]}, "run_times": {"this_property": ["r²SCAN relaxation in a fixed cell, 6 runs (20 atoms, 108 k-points): from 26 s (1 step) to 63 s (6 steps) on 16 vCPUs (AMD EPYC), summing to 4.9 min.", "r²SCAN single point with band energies, 3 runs (20 atoms, 36 k-points, bands at 47 k-points): 13 to 16 s each on 16 vCPUs (AMD EPYC), summing to 44 s.", "Together these used 90 vCPU-minutes."]}}